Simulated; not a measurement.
{"formula": "RbPuCl5", "space_group": "C2/c", "property": "effective masses", "method": {"name": "r²SCAN+rVV10 without spin–orbit coupling or phonons, as the bare bands' conductivity masses, averaged over each edge's carriers at 300 K", "program": "The DFT code and BoltzTraP2 26.3.1"}, "notes": ["A carrier's mass is the harmonic mean over directions.", "The distance to the next band is the least at one k-point, among the states within 0.1 eV of the edge.", "A density-of-states mass is that of one band with both spins which would hold as many carriers.", "The moments are held in their order, which a real crystal may have lost at 300 K. Another order, even of nearly the same energy, can halve or double a heavy mass.", "Values are capped at 50 mₑ. A heavier mass is only rough, and the interpolation's noise can make it far too light.", "In reality an actinide's 5f bands are much changed by spin–orbit coupling and by correlation, which are left out, so the figures for any edge that is made of them are only a rough guide.", "Coordinates of k are in the reciprocal axes of the conventional cell.", "The remaining notes are on the crystal's structure and ground state.", "A partly filled 5f shell has several states in r²SCAN, and a calculation can end in one that is up to 0.1 eV per atom above the lowest, with another gap and another ranking of the magnetic orders.", "r²SCAN puts the filled 5f levels of plutonium too high and the empty ones too low, so the real gap may be much wider than r²SCAN's, as it was by 1.5 to 2 eV in our tests of three dioxides.", "r²SCAN+rVV10 can choose the wrong magnetic order, or give one to a crystal that really has none."], "caution": "Some of these results are doubtful; see the notes after them.", "structure": {"cell": {"a": 11.662, "b": 7.301, "c": 10.956, "beta": 114.64}, "sites": [["Rb", "4e", 0, 0.5001, 0.25], ["Pu", "4a", 0, 0, 0], ["Cl", "4e", 0, 0.0253, 0.25], ["Cl", "8f", 0.1215, 0.3022, 0.042], ["Cl", "8f", 0.1963, 0.193, 0.6169]], "relaxed_in": "r²SCAN+rVV10", "starting_structure": "a calculated one from the Alexandria database"}, "values": {"electron_mass_mₑ": 23, "electron_masses_by_direction_mₑ": {"along c": 8.0, "normal to the bc plane": "over 50", "along b": "over 50"}, "electron_density_of_states_mass_mₑ": 14, "effective_density_of_conduction_states_at_300_K_per_cm3": 1.2e+21, "conduction_bottom_at": "zone-boundary point k = (1, 0, 0)", "distance_to_the_next_conduction_band_of_its_spin_eV": 0.0, "distance_to_the_conduction_bottom_of_the_other_spin_eV": 1.02, "hole_mass_mₑ": 4.4, "hole_masses_by_direction_mₑ": {"at 6° from the normal to the ab plane": 3.4, "along b": 3.7, "at 6° from a": 8.8}, "hole_density_of_states_mass_mₑ": 2.6, "effective_density_of_valence_states_at_300_K_per_cm3": 1e+20, "valence_top_at": "Γ", "distance_to_the_next_valence_band_of_its_spin_eV": 0.0, "distance_to_the_valence_top_of_the_other_spin_eV": 0.62}, "ground_state": {"method": "r²SCAN+rVV10", "program": "dft", "energy_above_hull_meV_per_atom": 56, "magnetic_order": "ferromagnetic", "kind_of_order_is_decided_in_this_method": false}, "notes_on_the_results": {"notes": ["Electrons, whose edge lies at the zone-boundary point k = (1, 0, 0): 7.95 mₑ along c, 1000 normal to the bc plane and 1100 along b, with a harmonic mean of 23.5. Their density-of-states mass, that of one band with both spins which would hold as many carriers as all their valleys do, is 13.5 mₑ. At the edge's own wavevector, the next band of its spin lies 0.14 eV higher. Among the states within 0.1 eV of the edge, that vertical distance falls to zero. The other spin's edge lies about 1.02 eV higher.", "HSE06 puts the conduction bottom at Γ, so the electrons' masses may differ from these.", "The gap of these bands, 0.96 eV, is well under HSE06's, 2.49, so their edges may be other states than the real ones, or have other shapes.", "The interpolation failed our checks on a uniform k-mesh of 147 points, so these masses are from one of 363, with any finer points near the band edges.", "The remaining notes are on the crystal's structure and ground state.", "The crystal's relaxation moved far from the starting structure.", "The ground state's moments on plutonium are the spins alone, without the orbital moments that spin–orbit coupling brings. The real moments on plutonium, and their order, may be quite different, or they may vanish.", "The magnetic order is undecided, since the lowest states are too close to rank with confidence.", "The gap depends on the order: in r²SCAN+rVV10 and on the same k-points, another state, with opposed spins and no net moment, has a gap that is 0.07 eV wider."], "on_the_method": {"known_error": "We have no test on magnets or on bands as narrow as its electrons' and holes', whose masses depend strongly on the functional, and whose real carriers often hop as small polarons."}}, "run_times": {"this_property": ["r²SCAN+rVV10 single point with band energies, 12 runs (14 atoms, 120 k-points, spin-polarised): from 81 s (bands at 44 k-points) to 5.7 min (bands at 320 k-points) on 16 vCPUs, summing to 42 min.", "BoltzTraP2, band interpolation and Boltzmann transport, 2 runs (14 atoms, 10 bands): 6 s (356 irreducible k-points) and 16 s (1,536 irreducible k-points) on 4 vCPUs (AMD EPYC).", "Together these used 11 vCPU-hours."]}}